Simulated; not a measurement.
{"material": "amorphous Si₆₂B₃₈ oxynitride with 54% N", "family": "silicate glasses and oxynitrides", "design": {"base": "B", "second": "Si", "second_percent": 62, "third": null, "third_percent": 0, "fourth": null, "fourth_percent": 0, "nitrogen": 54}, "nominal_atomic_percent": {"B": 15.67, "N": 31.73, "O": 27.03, "Si": 25.56}, "method": "One cell of this glass, which learned potentials quenched from the melt and DFT then relaxed. One cell's values scatter about the glass's. Springs kept the hot anions from pairing. So fast a quench leaves more disorder than a real glass has, and the composition may really crystallise or unmix. VASP then calculated the cells in r²SCAN+rVV10 at one k-point, without spin. A cell counts as relaxed if no force is over 0.15 eV/Å. A learned potential proposes how the ions follow a strain or a field, and directions in which it slides are pinned. That can leave one cell's modulus a fifth too high. The moduli are Voigt's averages, an upper bound. Neighbours are counted within 1.32 times the cation's usual distance to its three nearest anions, and their means are over the cations. The mean bond length averages each kind of bond's median. The formation energy is from the elements' crystals and molecules, whose runs had their own cutoff and k-meshes, with no correction. The electrons' responses are plain r²SCAN's. The spectrum is of independent electrons on a finer mesh, with the empty bands raised by HSE06's shift. Tauc's line is fitted where α is 30,000 to 200,000 per cm, and no gap is given where it ends well below the cells' lowest transitions. The index is at 633 nm, from ε∞ in a finite field, with that spectrum's dispersion.", "check_against_measurements": {"summary": "Against measurements on dense films and bulk glasses of oxides and oxynitrides, this method's mean error, and its root-mean-square error in a change, were: density 1% low and 5% (45 cases); Young's modulus 18% low and 21% (29 cases); index 1% high and 3% (34 cases); dielectric constant κ 3% low and 37% (76 cases); Tauc gap 13% low and 23% (31 cases, and 1 with no value). Over amorphous materials of all sorts, they were 1% high and 2% for 50 bond lengths, and 1% high and 13% for 53 coordination numbers. No formation energy or thermal conductivity was compared.", "properties": {"density": {"bar": "met", "least_change_taken_as_resolved": "12%"}, "Young's modulus": {"bar": "missed, with an error in a change of 21% (23% among films), against a bar of 11% and 64% for predicting no change", "least_change_taken_as_resolved": "26%"}, "refractive index": {"bar": "missed, with an error in a change of 4.1% among films, against a bar of 3.5% and 19% for predicting no change", "least_change_taken_as_resolved": "7%"}, "dielectric constant κ": {"bar": "missed, with an error in a change of 37% (45% among films), against a bar of 15% and 90% for predicting no change", "least_change_taken_as_resolved": "57%"}, "Tauc gap": {"bar": "missed, with an error in a change of 23%, against a bar of 9% and 39% for predicting no change", "least_change_taken_as_resolved": "26%"}, "mean bond length": {"bar": "missed, with an error in a change of 2.7% among films, against a bar of 2% and 22% for predicting no change", "least_change_taken_as_resolved": "4%"}, "mean coordination number": {"bar": "missed, with an error in a change of 13% (15% among films), against a bar of 10% and 69% for predicting no change", "least_change_taken_as_resolved": "17%"}}}, "caution": "Some of these results are doubtful; see the notes after them.", "atoms_in_the_cell": {"B": 16, "N": 32, "O": 28, "Si": 26}, "density_g_per_cm3": 2.289, "youngs_modulus_gpa": 108.076, "mean_coordination": 3.595, "mean_bond_length_angstrom": 1.608, "formation_energy_ev_per_atom": -1.772, "static_dielectric_constant": 5.202, "refractive_index": 1.685, "tauc_gap_ev": 5.541, "bulk_modulus_gpa": 63.163, "shear_modulus_gpa": 44.482, "electronic_dielectric_constant": 2.782, "hse06_gap_between_levels_at_gamma_ev": 4.981, "failures": [], "structure_from_the_learned_potential": {"cubic_cell_side_angstrom": 10.906, "positions_angstrom": {"B": [[1.088, 6.904, 0.509], [0.863, 1.222, 6.396], [3.215, 10.226, 8.115], [9.887, 9.128, 3.836], [0.952, 0.548, 0.979], [10.553, 5.594, 7.406], [9.63, 0.166, 5.547], [1.515, 5.615, 5.828], [3.502, 9.436, 3.245], [10.816, 2.138, 10.42], [7.651, 8.803, 8.007], [5.037, 6.764, 5.556], [5.763, 5.528, 9.695], [2.298, 2.383, 10.731], [9.267, 0.8, 1.227], [7.709, 0.069, 8.601]], "N": [[0.076, 4.708, 8.5], [7.646, 1.177, 8.019], [4.924, 6.754, 9.708], [2.373, 7.258, 10.903], [0.825, 2.495, 7.022], [2.737, 4.981, 9.426], [7.585, 8.117, 6.928], [9.062, 6.063, 1.534], [8.578, 1.18, 5.409], [7.738, 9.677, 9.075], [2.362, 4.517, 5.591], [8.998, 1.452, 2.618], [4.012, 2.863, 5.008], [8.323, 0.021, 0.65], [1.099, 3.005, 10.42], [4.739, 10.046, 2.757], [2.695, 8.459, 2.565], [2.19, 1.145, 5.818], [6.442, 8.849, 0.489], [0.614, 5.567, 0.351], [3.613, 0.006, 9.107], [0.083, 5.362, 6.02], [6.483, 2.951, 6.325], [4.918, 0.347, 5.419], [10.653, 1.162, 0.585], [3.647, 2.59, 10.28], [4.752, 7.056, 1.541], [5.086, 5.338, 5.86], [6.724, 5.751, 10.823], [0.334, 7.784, 1.388], [2.9, 9.625, 6.932], [5.438, 4.433, 8.737]], "O": [[0.33, 8.943, 3.851], [3.477, 2.978, 7.602], [8.747, 6.3, 5.113], [0.023, 5.686, 3.336], [9.364, 9.96, 4.769], [1.06, 10.421, 1.823], [10.77, 0.271, 6.268], [2.261, 1.074, 0.446], [4.068, 5.149, 3.374], [2.64, 7.476, 8.33], [5.291, 7.23, 4.286], [2.952, 9.809, 4.408], [2.02, 6.943, 5.883], [6.327, 1.622, 3.89], [8.975, 8.309, 0.103], [5.17, 0.526, 0.45], [10.434, 3.638, 1.809], [6.643, 5.673, 2.629], [3.893, 9.292, 0.384], [4.541, 7.669, 6.442], [7.879, 3.683, 1.655], [9.125, 8.577, 2.827], [10.045, 2.246, 9.313], [9.201, 3.913, 4.079], [7.352, 5.436, 7.213], [9.618, 6.543, 7.649], [7.181, 10.358, 3.645], [9.105, 3.263, 7.129]], "Si": [[2.508, 2.849, 6.245], [9.519, 7.705, 1.489], [3.854, 3.737, 8.973], [7.566, 5.249, 1.351], [10.494, 3.134, 7.971], [5.223, 9.918, 1.07], [3.904, 0.905, 10.425], [2.979, 7.875, 6.812], [6.047, 4.513, 7.048], [7.979, 2.164, 6.731], [3.22, 6.607, 9.554], [9.11, 3.156, 2.617], [5.188, 6.256, 2.968], [1.082, 8.904, 2.429], [7.957, 0.889, 3.843], [5.664, 10.837, 3.932], [1.096, 4.636, 9.871], [9.967, 5.3, 4.632], [5.404, 2.064, 5.325], [7.932, 9.536, 10.836], [3.252, 10.777, 5.654], [5.824, 7.238, 0.211], [10.57, 5.251, 1.757], [8.305, 6.637, 6.667], [3.378, 7.941, 1.134], [3.919, 4.519, 4.875]]}}, "structure_relaxed_by_dft": {"cubic_cell_side_angstrom": 10.929, "positions_angstrom": {"B": [[1.103, 6.904, 0.53], [0.904, 1.218, 6.434], [3.21, 10.196, 8.151], [9.924, 9.263, 3.689], [0.944, 0.534, 1.003], [10.581, 5.606, 7.429], [9.724, 0.324, 5.535], [1.523, 5.595, 5.825], [3.51, 9.473, 3.255], [10.846, 2.133, 10.447], [7.656, 8.849, 7.986], [5.033, 6.763, 5.583], [5.778, 5.546, 9.72], [2.298, 2.365, 10.756], [9.27, 0.803, 1.21], [7.702, 0.109, 8.626]], "N": [[0.103, 4.723, 8.522], [7.645, 1.243, 8.085], [4.931, 6.767, 9.741], [2.382, 7.266, 0.012], [0.818, 2.501, 7.021], [2.751, 4.976, 9.488], [7.632, 8.15, 6.912], [9.084, 6.092, 1.529], [8.601, 1.209, 5.481], [7.712, 9.722, 9.065], [2.358, 4.496, 5.555], [8.986, 1.438, 2.61], [4.036, 2.852, 5.023], [8.33, 0.035, 0.606], [1.103, 3.0, 10.464], [4.745, 10.091, 2.771], [2.704, 8.48, 2.583], [2.234, 1.136, 5.884], [6.464, 8.867, 0.49], [0.62, 5.567, 0.377], [3.61, 10.904, 9.13], [0.091, 5.372, 6.036], [6.487, 2.969, 6.341], [4.931, 0.327, 5.464], [10.673, 1.149, 0.584], [3.642, 2.558, 10.293], [4.758, 7.079, 1.551], [5.075, 5.335, 5.868], [6.74, 5.774, 10.856], [0.343, 7.797, 1.393], [2.892, 9.614, 6.951], [5.437, 4.444, 8.77]], "O": [[0.294, 8.912, 3.87], [3.477, 3.004, 7.628], [8.765, 6.288, 5.134], [0.012, 5.665, 3.345], [9.481, 10.381, 4.395], [1.02, 10.448, 1.886], [10.836, 0.242, 6.273], [2.254, 1.042, 0.455], [4.095, 5.144, 3.363], [2.625, 7.455, 8.355], [5.266, 7.242, 4.309], [2.943, 9.846, 4.418], [2.045, 6.924, 5.9], [6.358, 1.559, 3.929], [8.997, 8.333, 0.05], [5.183, 0.523, 0.448], [10.393, 3.633, 1.799], [6.671, 5.741, 2.641], [3.914, 9.312, 0.4], [4.55, 7.661, 6.49], [7.855, 3.707, 1.68], [9.147, 8.69, 2.727], [10.082, 2.264, 9.331], [9.209, 3.899, 4.097], [7.321, 5.483, 7.235], [9.621, 6.53, 7.669], [7.166, 10.278, 3.735], [9.124, 3.302, 7.163]], "Si": [[2.532, 2.85, 6.258], [9.55, 7.727, 1.435], [3.861, 3.734, 9.012], [7.58, 5.278, 1.363], [10.526, 3.153, 7.987], [5.25, 9.943, 1.089], [3.903, 0.878, 10.452], [2.981, 7.868, 6.841], [6.031, 4.525, 7.074], [7.982, 2.21, 6.783], [3.227, 6.609, 9.591], [9.076, 3.137, 2.632], [5.197, 6.286, 2.976], [1.091, 8.913, 2.452], [8.126, 0.684, 3.892], [5.681, 10.866, 3.967], [1.101, 4.635, 9.915], [9.983, 5.284, 4.655], [5.437, 2.045, 5.328], [7.943, 9.562, 10.828], [3.274, 10.776, 5.689], [5.831, 7.258, 0.22], [10.574, 5.241, 1.768], [8.314, 6.644, 6.68], [3.382, 7.966, 1.143], [3.93, 4.504, 4.86]]}}, "notes_on_the_results": {"known_limit": "Over the 6 cells of amorphous Si₆₂B₃₈ oxynitride with 54% N, 9 of the 94 B atoms have only two neighbours. The learned potential's fast quench often leaves such atoms, so boron's coordination here, and the properties that depend on it, needn't be a real glass's."}, "run_times": ["melt and quench on the learned potential PET-MAD-S 1.6 (with VASP's single points, to correct its pressure), 6 runs (97 to 102 atoms): 6,921 to 7,975 s each on 4 vCPUs (AMD EPYC).", "r²SCAN+rVV10 relaxation in VASP, 6 runs (97 to 102 atoms): 321 to 568 s each on 16 vCPUs (AMD EPYC, Intel Xeon).", "r²SCAN response to a field in VASP, 4 runs (97 to 102 atoms): 388 to 1,581 s each on 16 vCPUs (AMD EPYC, Intel Xeon).", "r²SCAN+rVV10 force constants in VASP, 4 runs (97 to 102 atoms): 354 to 628 s each on 16 vCPUs (AMD EPYC, Intel Xeon).", "r²SCAN+rVV10 elastic constants in VASP, 6 runs (97 to 102 atoms): 450 to 1,198 s each on 16 vCPUs (AMD EPYC, Intel Xeon).", "HSE06 levels in VASP, 4 runs (97 to 102 atoms): 54 to 188 s each on 16 vCPUs (AMD EPYC, Intel Xeon).", "r²SCAN optical spectrum in VASP, 4 runs (97 to 102 atoms): 356 to 721 s each on 16 vCPUs (AMD EPYC)."]}